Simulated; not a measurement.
{"formula": "CuCo2Se4", "space_group": "Fd-3m", "property": "plasma frequency and Fermi velocity", "method": {"name": "r²SCAN", "program": "The DFT code and BoltzTraP2 26.3.1", "known_error": "In our tests on 28 metals, its plasma frequencies missed the measured ones by 13% in the median and were mostly too high, most of all in the magnets Fe and FeSn, at 1.7 and 2.6 times the measured."}, "notes": ["BoltzTraP2 interpolated the bands from 45 irreducible k-points. The sums over the Fermi surface are at 300 K, without spin–orbit coupling. The plasma frequency is Drude's, unscreened. All electrons are taken to have one mean free path λ, which isn't calculated. Correlations that make electrons heavier are left out."], "values": {"plasma_frequency_eV": 2.68, "rms_fermi_velocity_1e5_m_per_s": 3.2, "resistivity_times_mean_free_path_1e-16_ohm_m2": 23.1}, "structure": {"origin_choice": 2, "cell": {"a": 9.953}, "sites": [["Cu", "8a", 0.125, 0.125, 0.125], ["Co", "16d", 0.5, 0.5, 0.5], ["Se", "32e", 0.2619, 0.2619, 0.2619]], "relaxed_in": "r²SCAN", "starting_structure": "a calculated one, made by putting other elements into a structure from the Materials Project or the Crystallography Open Database and relaxing it with the learned potential PET-OMat"}, "ground_state": {"method": "r²SCAN", "program": "dft", "energy_above_hull_meV_per_atom": 0, "magnetic_order": "none"}, "notes_on_the_results": {"notes": ["On their own k-mesh, these sums have 0.47 states per eV and atom at the Fermi level."]}, "run_times": {"this_property": ["r²SCAN single point with band energies, 2 runs (14 atoms, 6×6×6 k-mesh): 16 s (bands at 20 k-points) and 24 s (bands at 45 k-points) on 4 vCPUs (AMD EPYC).", "r²SCAN single point with band energies (14 atoms, 6×6×6 k-mesh, bands at 320 k-points): 35 s on 16 vCPUs (AMD EPYC).", "BoltzTraP2, band interpolation and Boltzmann transport, 2 runs (14 atoms, 4 bands): 2 s (20 irreducible k-points) and 3 s (45 irreducible k-points) on 4 vCPUs (Intel Xeon).", "Together these used 12 vCPU-minutes."]}}